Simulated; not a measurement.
{"formula": "Cu2InBSe4", "space_group": "I-4", "property": "point defect", "of": {"defect": "In on Cu's site", "site": ["Cu", "2c", 0, 0.5, 0.25]}, "method": {"name": "DD-RSH-CAM supercell at one k-point, with the atoms held where r²SCAN left them after a search in PBEsol, and corrected for its size", "program": "VASP 6.6.1, with our DFT code for the band gap and the permittivities, our DFT code for the step to the valence-band top, and pydefect 0.10.1 for the correction", "known_error": "This sort of defect wasn't checked systematically, but donors' levels deeper than 0.1 eV were 0.4 eV from measured ones on average, and anion vacancies' 0.2 eV. Any check of this hybrid's levels against measurement, here or in the notes, used r²SCAN's step from the supercell's highest filled level to the valence-band top. None was repeated with the hybrid's own step, which is used here. That step is calculated in our DFT code, and is taken to be the same in VASP."}, "notes": ["Only the nearest neighbours are listed, so longer bonds may be left out.", "The remaining notes are on the crystal's structure and ground state.", "r²SCAN puts Cu's and Ag's filled d levels too high, so such a compound's gap is typically 0.6 to 1.1 eV too narrow, and can close."], "caution": "Some of these results are doubtful; see the notes after them.", "values": {"host_band_gap_eV": 2.12, "stable_charges": [2, 0, -2], "further_charges_may_be_stable": true, "transition_levels": [{"charges": "+2/0", "above_valence_band_eV": 1.29, "below_conduction_band_eV": 0.83}, {"charges": "0/-2", "above_valence_band_eV": 2.09, "below_conduction_band_eV": 0.03}]}, "structure": {"cell": {"a": 5.515, "c": 10.827}, "sites": [["Cu", "2a", 0, 0, 0], ["Cu", "2c", 0, 0.5, 0.25], ["In", "2b", 0, 0, 0.5], ["B", "2d", 0, 0.5, 0.75], ["Se", "8g", 0.2059, 0.2615, 0.8579]], "relaxed_in": "r²SCAN", "starting_structure": "a calculated one from the Open Quantum Materials Database"}, "ground_state": {"method": "r²SCAN", "program": "our DFT code", "energy_above_hull_meV_per_atom": 51, "magnetic_order": "none"}, "notes_on_the_results": {"notes": ["Charges from +2 to −2 were calculated, in a supercell of 48 atoms whose images lie 10.3 Å apart. There, at one mean-value k-point, away from Γ, VASP relaxed 20 defect structures with PBEsol, and then, with r²SCAN, the best at each charge that the defect held. A relaxation stops, often at its first step in the second functional, once it is predicted to gain under 4 meV more in the first or 8 meV in the second, and that gain is counted. One that runs out of steps may have up to 50 meV left. The size correction (after Kumagai and Oba) uses a static permittivity of 11.8. Of two sites it is on the one that is lowest at a charge of +2, by 0.23 eV in PBEsol. Its other charges were started only there, and on another site its levels may differ.", "VASP then ran DD-RSH-CAM on five of the defect's structures and on the perfect cell, with the atoms held. Those are the states that were stable in r²SCAN or might become so, and the hybrid hasn't tested any other charge. The valence-band top is the perfect cell's highest level, moved by DD-RSH-CAM's own step from its k-point to the true top, and the gap of 2.1 eV is DD-RSH-CAM's by our DFT code. The step from the perfect cell's highest filled level to the valence-band top is 0.20 eV, by two DD-RSH-CAM runs in our DFT code on r²SCAN's structures: the perfect supercell at its one k-point, and the crystal's own cell on a k-mesh. Having only one k-point shifts that level, usually downwards through the exact exchange, and counting the step from it cancels that error. DD-RSH-CAM's share of exact exchange falls from 100% at short range to 11% at long range, which is the inverse of the crystal's electronic permittivity, and is half way between at 0.4 Å. In our tests DD-RSH-CAM gives Cu₂O its measured gap, but makes those of CuCl, CuBr and CuI 0.5 to 0.8 eV too wide.", "As the Fermi level rises through the gap, the defect's charge goes from +2 to 0, then −2. (+2/0) lies 1.29 eV above the valence-band top and 0.83 eV below the conduction-band bottom. It takes more than one electron at once, but there the charge +1 lies 0.01 eV higher, so near that a negative U isn't shown. (0/−2) lies 2.09 eV above the valence-band top and 0.03 eV below the conduction-band bottom. It takes more than one electron at once (negative U), and there the charge −1 lies 0.12 eV higher.", "Counting from the valence-band top, the study from r²SCAN's energies, in HSE06's gap of 1.7 eV, has (+2/+1) at 1.00 eV; (+1/0) at 1.02 eV. That puts (+2/+1) 0.71 eV and (+1/0) 0.70 eV below HSE06's conduction-band bottom.", "At a charge of +2, it has 4 Se at 2.65 Å, where Cu had 4 Se at 2.46 Å. At a charge of 0, it has 4 Se at 2.71 to 3.06 Å, 1 In at 3.02 Å and 1 Cu at 3.24 Å, where Cu had 4 Se at 2.46 Å, and lies 0.7 Å off the site, and one Se atom has moved 0.8 Å away from the defect's site. At a charge of −2, it has 2 In at 2.81 to 3.02 Å, 4 Se at 2.83 to 3.16 Å and 1 Cu at 3.14 Å, where Cu had 4 Se at 2.46 Å, and lies 0.9 Å off the site, and one Se atom has moved 1.2 Å away from the defect's site.", "That near the conduction-band bottom, and at so high a charge, (0/−2) may not lie in the gap at all, given the error of the correction for the cell's size."]}, "run_times": {"this_property": ["Our DFT code, r²SCAN DFPT permittivity and Born charges with their ground state (8 atoms, 128 k-points, 432-point k-mesh for the density and further k-points of its own for the field's response): 9.1 min on 4 vCPUs (Intel Xeon Platinum 8488C).", "Our DFT code, RPA@r²SCAN dielectric matrix at one q-point with its ground state (8 atoms, 4 k-points, 687 empty bands, 150 eV screening cutoff): 7 s on 16 vCPUs (AMD EPYC).", "Our DFT code, DD-RSH-CAM single point (8 atoms, 5×5×5 k-mesh): 91 s on 16 vCPUs (AMD EPYC).", "Our DFT code, DD-RSH-CAM's screened stand-in single point with band energies (8 atoms, 5×5×5 k-mesh, bands at 2 k-points): 79 s on 16 vCPUs (AMD EPYC).", "Our DFT code, r²SCAN single point (8 atoms, 4×4×4 k-mesh): 8 s on 4 vCPUs (AMD EPYC).", "Our DFT code, HSE06 single point with band energies (8 atoms, 5×5×5 k-mesh, bands at 2 k-points): 72 s on 16 vCPUs (AMD EPYC).", "Our DFT code, r²SCAN single point with band energies (8 atoms, 128 k-points, bands at 4 k-points): 11 s on 4 vCPUs (AMD EPYC).", "Our DFT code, r²SCAN DFPT Γ-point phonons, permittivity and Born charges with their ground state (8 atoms, 128 k-points, 432-point k-mesh for the density and further k-points of its own for the field's response): 2.2 min on 16 vCPUs (AMD EPYC).", "pydefect, finite-size charge corrections, 24 runs: 2 to 5 s each on 4 vCPUs, summing to 61 s.", "Our DFT code, DD-RSH-CAM single point of the perfect supercell for the step to the valence-band top (48 atoms, 1 k-point): 18 s on 16 vCPUs (Intel Xeon).", "Our DFT code, DD-RSH-CAM single point with band edges for the step to the valence-band top (8 atoms, 125 k-points): 21 s on 16 vCPUs (Intel Xeon).", "Its runs, timed or not, include those on the perfect crystal, and the semilocal search for the defect's structures."]}}